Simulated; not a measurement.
{"step": "C–H + H in a bond of the channel → bare C + H₂, in a cell of charge −1", "site": "a dangling bond on C, backed by three Si (a C adatom over a second-layer C)", "place": "0.5 Å into the amorphous SiO₂ from interface 1, the Si face, (0001), of 4H-SiC under nitrided SiO₂", "stack": "nitrided SiO₂ on the polar faces of 4H-SiC", "series": ["H that takes the H off one passivated site (at H182, a dangling bond on C, backed by three Si (a C adatom over a second-layer C)) in a stack of nitrided SiO₂ on the polar faces of 4H-SiC, by that H", "the step X–H + H in a bond of the channel → bare X + H₂, in a cell of charge −1 (X is the site's own atom), at the dangling bonds in a stack of nitrided SiO₂ on the polar faces of 4H-SiC"], "model": "The clean cell has 283 atoms and is 11.1 × 11.1 Å in the plane. It repeats 15 Å of 4H-SiC and 12 Å of amorphous SiO₂, with no vacuum. In the plane the 4H-SiC has r²SCAN's lattice constant (a = 3.078 Å). The film is one small, fully bonded network of about 2.3 g/cm³, which stands in for the glass. It has five N atoms near interface 1, but its band edges and permittivity are taken as the pure oxide's. Interface 1 has six Si–O and five Si–N bonds to the film, with one C adatom on three Si. Interface 2 has three C–Si and three C–O bonds to the film, with eight threefold N atoms in place of C. The cell is one of 48 networks that were annealed by switching bonds under a model of springs, with three H atoms on chosen sorts of site. The learned potential PET-MAD relaxed the lowest, and r²SCAN chose among eight for a low energy, a clean gap, a small field in the channel and a usual density. The cell was aged until 47 anneals and pushes with PET-MAD proposed nothing that r²SCAN put 0.01 eV lower. r²SCAN then relaxed its atoms and its period. A real interface has many local structures, and this is only one.", "method": "Plane-wave PAW DFT in our DFT code, with waves that fade out about a cutoff of 510 eV and end at 561, the one k-point (¼, ¼, ¼) and 0.01 eV of Gaussian smearing. A model of springs sketched routes for this step, with its possible partners and the sides from which they meet. PET-MAD and another learned potential followed those, and proposed 3 routes. The meta-GGA r²SCAN took a single point at each one's top, and relaxed the ends of the lowest 1, with all atoms free in a fixed lattice. It ran a climbing-image nudged elastic band of five inner images on 1 of them. The screened hybrid HSE06 then relaxed that route's ends and band again. The values in the double range-separated hybrid HISS are single points on HSE06's structures. A charge's periodic images are removed by this study's own solution of Komsa and Pasquarello's model for layered dielectrics. A band edge is the bulk's in the same functional, lined up by the potential in its layer. Every functional's start, top and end were solved with a search for lower electronic states. This is one step at one site of one model, and another mechanism can be lower. The energies have no vibrations, tunnelling or temperature.", "known_errors": "Against 10 measured activation energies of H₂'s reaction with dangling bonds and of the H's loss, with zero-point terms, HSE06 was 0.35 eV off on average (16% of their size). That missed our marks, but beat predicting no change between like cases. The others' mean misses were: HISS 0.36 eV (17%), r²SCAN 0.39 eV (18%). At the Si and Ge of a channel, its barriers counted from H₂ in the gas were on average 0.33 eV too low (21%), and its energies to free an H atom 0.48 eV too high (18%). Some of the measured barriers count from H₂ dissolved in the oxide, which could move that first error by 0.1 eV (6%) either way. Those are all in Si, SiGe, SiC or SiO₂, and no other material's, passivant's or step's energy was checked. In 162 cases drawn at random, a wider search from another seed found a top over 0.1 eV lower in r²SCAN for 11, by up to 1.05 eV (65% of its barrier). In 124 cases, VASP's r²SCAN barrier on the same structures differed by 0.01 eV on average (0.9%). A site alone was relaxed once from the clean stack's structure, with no search for lower forms. ", "notes": ["In HSE06 and r²SCAN H285 starts on Si166 alone, and not midway in a bond.", "In HSE06, HISS and r²SCAN the end is lower with more unpaired spins than the path had, and has that state's energy, without a relaxation of its own."], "conventions": "The reaction energy is the end's less the start's. Each is this route's own local minimum, with the reactants or the products side by side, and their lowest form can lie well under it. Atoms keep their numbers in the clean stack, but for added ones and the site's own H, which follow those, and z runs across the layers. Each near atom is given in one periodic image, so a bond may cross the cell's edge. An IAO charge is an atom's charge in our DFT code's intrinsic atomic orbitals. This thin cell's gap is wider than the bulk's, so it can hold a carrier on atoms that it would leave in a thick layer.", "bonds_in_HSE06": {"broken": ["Si166–H285", "C181–H284"], "formed": ["H284–H285"]}, "barrier_eV": {"HSE06": 4.42, "HISS": 4.71, "r²SCAN": 4.35}, "reverse_barrier_eV": {"HSE06": 0.83, "HISS": 0.84, "r²SCAN": 0.93}, "reaction_energy_eV": {"HSE06": 3.59, "HISS": 3.87, "r²SCAN": 3.41}, "eV over the neutral dangling bond alone, H₂ in the gas and an electron at the conduction edge of 4H-SiC": {"start": {"HSE06": -3.83, "HISS": -4.05, "r²SCAN": -3.7}, "top": {"HSE06": 0.59, "HISS": 0.66, "r²SCAN": 0.65}, "end": {"HSE06": -0.24, "HISS": -0.17, "r²SCAN": -0.28}}, "agreement_of_the_functionals": {"spread_of_the_barrier": "0.36 eV, or 8% of HSE06's barrier", "all_give_the_reaction_energy_one_sign": true}, "paths": {"HSE06": {"distance_along_it_angstrom": [0.0, 0.71, 1.76, 2.94, 4.09, 5.34, 6.43], "uncorrected_energy_eV": [0.0, 0.24, 1.3, 1.63, 4.42, 4.06, 3.59], "lengths_angstrom": {"C159–H285": [2.72, 2.71, 2.62, 2.62, 3.02, 3.38, 3.55], "Si166–H285": [1.48, 1.48, 1.49, 1.54, 2.05, 2.73, 2.77], "C181–H284": [1.09, 1.09, 1.09, 1.09, 1.55, 2.54, 3.01], "H284–H285": [1.97, 2.3, 2.98, 2.29, 0.93, 0.75, 0.75]}}, "r²SCAN": {"distance_along_it_angstrom": [0.0, 0.91, 1.99, 2.95, 3.99, 5.19, 6.28], "uncorrected_energy_eV": [0.0, 0.56, 1.33, 1.83, 4.35, 3.97, 3.42], "lengths_angstrom": {"C159–H285": [2.72, 2.7, 2.61, 2.66, 3.07, 3.46, 3.62], "Si166–H285": [1.48, 1.48, 1.5, 1.55, 2.1, 2.73, 2.83], "C181–H284": [1.09, 1.09, 1.09, 1.09, 1.55, 2.55, 3.07], "H284–H285": [1.98, 2.47, 2.93, 2.12, 0.93, 0.75, 0.75]}}}, "hydrogen's_vibrations_in_r²SCAN": {"moving_atoms_with_all_others_held": ["H284", "H285"], "harmonic_modes_per_cm": {"start": [788, 815, 848, 962, 2198, 2950], "top": ["1090i", 386, 417, 1184, 1220, 1919], "end": [144, 270, 365, 409, 483, 4265]}, "zero_point_energy_to_add_eV": {"barrier": {"H": -0.213, "D": -0.151}, "reverse_barrier": {"H": -0.05, "D": -0.035}, "reaction_energy": {"H": -0.163, "D": -0.115}}}, "rates": {"about": "Estimates as (kT/h) exp(−barrier/kT), with any zero-point term above, and with no entropy or tunnelling. They are for atoms that already lie as at that end, so the supply of a reactant isn't in them. A barrier under 0.15 eV has none, nor has a path with no top between its ends, or an end that is held or that lies over a dip. The isotope ratio is from the harmonic partition functions of the modes above. An error of 0.1 eV is a factor of 18 at 125 °C, and of 6 at 400 °C.", "forward at 125 °C": {"log10_per_second": {"HSE06": -40.3, "HISS": -44.0, "r²SCAN": -39.4}, "spread_in_decades": 4.6, "rate_over_that_with_D_for_every_moving_H": 5.4}, "forward at 400 °C": {"log10_per_second": {"HSE06": -18.4, "HISS": -20.5, "r²SCAN": -17.8}, "spread_in_decades": 2.7, "rate_over_that_with_D_for_every_moving_H": 2.7}, "reverse at 125 °C": {"log10_per_second": {"HSE06": 3.0, "HISS": 2.9, "r²SCAN": 1.8}, "spread_in_decades": 1.2, "rate_over_that_with_D_for_every_moving_H": 2.8}, "reverse at 400 °C": {"log10_per_second": {"HSE06": 7.3, "HISS": 7.2, "r²SCAN": 6.6}, "spread_in_decades": 0.7, "rate_over_that_with_D_for_every_moving_H": 2.3}}, "electrons_in_HSE06": {"gap of 4H-SiC, eV": 3.13, "start": {"iao_charges": {"H284": 0.19, "H285": -0.11, "C181": -0.87, "C159": -1.1, "Si166": 0.91}}, "top": {"iao_charges": {"H284": 0.13, "H285": -0.21, "C181": -0.93, "C159": -1.07, "Si166": 0.97}, "localised orbitals over the valence edge of 4H-SiC": [{"eV": 0.91, "spin": "both", "filling": 1.0, "largest_shares": {"C181": 0.27, "C152": 0.16, "H285": 0.12, "Si166": 0.11}}, {"eV": 2.09, "spin": "both", "filling": 1.0, "largest_shares": {"C181": 0.39, "H285": 0.11, "C152": 0.1, "H284": 0.1}}]}, "end": {"iao_charges": {"H284": 0.01, "H285": 0.0, "C181": -0.85, "C159": -1.07, "Si166": 0.95}, "hirshfeld_spins": {"C181": -0.15, "Si166": 0.1}, "localised orbitals over the valence edge of 4H-SiC": [{"eV": 1.02, "spin": "down", "filling": 1.0, "largest_shares": {"C181": 0.45, "Si166": 0.07}}, {"eV": 1.26, "spin": "up", "filling": 1.0, "largest_shares": {"C181": 0.33, "Si166": 0.15, "C152": 0.07, "H284": 0.05}}, {"eV": 3.45, "spin": "up", "filling": 0.0, "largest_shares": {"Si166": 0.26, "C181": 0.24, "H284": 0.05, "C159": 0.04}}]}}, "ends_in_HSE06": {"start": [{"atom": "H284", "bonds_angstrom": {"C181": 1.094}}, {"atom": "H285", "bonds_angstrom": {"Si166": 1.479}}, {"atom": "C181", "bonds_angstrom": {"H284": 1.094, "Si211": 1.986, "Si178": 2.011, "Si168": 2.02}, "bond_angles_degrees": [82.2, 103.7, 106.6, 108.8, 109.9, 137.5]}, {"atom": "C159", "bonds_angstrom": {"Si144": 1.858, "Si180": 1.867, "Si175": 1.88, "Si166": 1.882}, "bond_angles_degrees": [108.2, 108.7, 109.0, 109.7, 110.6, 110.7]}, {"atom": "Si166", "bonds_angstrom": {"H285": 1.479, "C152": 1.865, "C151": 1.881, "C159": 1.882}, "bond_angles_degrees": [106.9, 107.3, 108.0, 109.0, 112.8, 113.0]}], "end": [{"atom": "H284", "bonds_angstrom": {"H285": 0.751}}, {"atom": "H285", "bonds_angstrom": {"H284": 0.751}}, {"atom": "C181", "bonds_angstrom": {"Si178": 1.925, "Si168": 1.94, "Si211": 2.041}, "bond_angles_degrees": [85.0, 107.5, 135.3]}, {"atom": "C159", "bonds_angstrom": {"Si175": 1.883, "Si180": 1.884, "Si166": 1.884, "Si144": 1.901}, "bond_angles_degrees": [105.1, 108.1, 108.7, 109.2, 109.6, 116.0]}, {"atom": "Si166", "bonds_angstrom": {"C152": 1.801, "C159": 1.884, "C151": 1.887}, "bond_angles_degrees": [109.6, 111.9, 113.6]}]}, "near_atoms_in_HSE06_angstrom": {"start": {"H285": [0.06, 0.42, -0.54], "H284": [0.54, 2.22, 0.1], "Si166": [0.12, 0.42, -2.02], "C181": [0.82, 3.17, -0.37], "O251": [-2.31, -1.55, -0.37], "C151": [1.44, -0.82, -2.51], "O256": [0.0, -0.56, 2.95], "C159": [-1.59, -0.06, -2.65], "N185": [1.01, -2.86, -0.15], "O268": [-2.86, 0.99, -0.37], "Si180": [-2.06, -1.74, -2.0], "O273": [-0.88, -2.78, 1.96], "Si175": [-2.84, 1.19, -2.0], "C152": [0.55, 2.08, -2.74], "Si178": [-0.49, 3.36, -1.88], "Si168": [2.08, 2.72, -1.88], "C165": [-0.73, -2.95, -2.56], "O282": [-1.13, 4.22, 0.8], "C160": [-2.33, 2.91, -2.49], "Si136": [1.44, -0.81, -4.44], "Si144": [-1.58, -0.05, -4.51], "Si211": [0.54, 4.66, 0.92], "C121": [-0.27, -1.28, -5.1], "Si137": [0.56, 2.14, -4.55], "C157": [-4.57, 0.73, -2.62], "C133": [-1.15, 1.67, -5.14], "N189": [2.02, -5.41, -0.21], "C126": [-3.29, -0.54, -5.12], "Si171": [1.88, -5.48, -1.92]}, "top, those over 0.1 Å from the start": {"H285": [0.0, 0.0, 0.0], "H284": [0.24, 0.89, 0.16], "Si166": [0.2, 0.66, -1.94], "C181": [0.6, 2.15, -0.67], "O273": [-1.01, -2.6, 1.9], "C152": [0.56, 2.13, -3.07], "Si178": [-0.51, 3.18, -2.01], "Si168": [2.02, 2.55, -2.03], "O282": [-0.95, 4.25, 0.79], "Si211": [0.44, 5.01, 1.22], "Si137": [0.57, 2.15, -4.78], "N189": [1.89, -5.51, -0.09], "Si171": [1.83, -5.56, -1.87]}, "end, those over 0.1 Å from the start": {"H285": [0.23, -0.54, 0.43], "H284": [0.17, 0.21, 0.35], "Si166": [0.16, 0.59, -2.1], "C181": [0.78, 3.04, -0.48], "C151": [1.42, -0.77, -2.42], "C152": [0.57, 2.16, -2.89], "O282": [-1.17, 4.14, 0.73], "Si211": [0.5, 4.51, 0.91], "Si137": [0.57, 2.18, -4.65], "N189": [1.99, -5.52, -0.21]}}, "run_times": ["r²SCAN relaxation in our DFT code (283 atoms): 42 s on 16 vCPUs (AMD EPYC).", "r²SCAN single point with a search for lower states in our DFT code, 2 runs (282 to 283 atoms): 96 to 133 s each on 16 vCPUs (AMD EPYC).", "sketches of the reaction's routes from a model of springs: 3 s on 2 vCPUs (Intel Xeon).", "searches for saddles and their ends with a learned potential, and not DFT (284 atoms): 57 s on one shared H100.", "r²SCAN single point in our DFT code, 3 runs (284 atoms): 57 to 102 s each on 16 vCPUs (AMD EPYC, Intel Xeon).", "r²SCAN relaxation of a reaction's end in our DFT code, 3 runs (282 to 284 atoms): 60 to 136 s each on 16 vCPUs (AMD EPYC).", "search of the reaction's routes with the learned potential PET-MAD (284 atoms): 942 s on 16 vCPUs (Intel Xeon).", "r²SCAN elastic band in our DFT code (284 atoms): 928 s on 16 vCPUs (AMD EPYC).", "r²SCAN single point with a search for lower states in our DFT code, 3 runs (284 atoms): 11 to 23 s each on one H100.", "HSE06 relaxation in our DFT code (283 atoms): 272 s on 16 vCPUs (AMD EPYC).", "HSE06 single point with a search for lower states in our DFT code, 4 runs (283 to 284 atoms): 31 to 119 s each on one H100.", "HSE06 relaxation of a reaction's end in our DFT code, 2 runs (284 atoms): 13 to 16 s each on one H100.", "HSE06 elastic band in our DFT code (284 atoms): 113 s on one H100.", "HSE06 relaxation of a reaction's end in our DFT code (282 atoms): 1,178 s on 16 vCPUs (AMD EPYC).", "HSE06 single point with a search for lower states in our DFT code (282 atoms): 440 s on 32 vCPUs (AMD EPYC).", "HISS single point with a search for lower states in our DFT code, 3 runs (284 atoms): 46 to 68 s each on one H100.", "HISS single point with a search for lower states in our DFT code (283 atoms): 56 s on one H200.", "HISS single point with a search for lower states in our DFT code (282 atoms): 865 s on 32 vCPUs (Intel Xeon).", "r²SCAN displacements of hydrogen in our DFT code, 3 runs (284 atoms): 429 to 444 s each on 16 vCPUs (AMD EPYC 9755, Intel Xeon 6975P-C)."]}